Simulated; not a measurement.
{"formula": "SrCoF6", "space_group": "C2/m", "property": "dielectric response", "method": {"name": "r²SCAN+U (U = 2.3 eV on Co) finite displacements for the vibrations and the Born charges, by forces and Berry phases, and HSE06 perturbation theory for the electronic permittivity, at 0 K, in its magnetic order and averaged over that order's domains", "program": "our DFT code", "known_error": "In our tests of this method on magnetic insulators in which HSE06 gave a value, most of them with a U, the electronic permittivity was typically 5% from the measured one (12 crystals, whose mean errors reached 10%), and the static one typically 7% (15, many measured at room temperature, whose mean errors reached 21%)."}, "notes": ["Perturbation theory here doesn't take r²SCAN with spin, so the electronic permittivity is HSE06's, on the same structure.", "The indices and the reflectance, at normal incidence, hold well below the gap and above the vibrations, and the polarisability is by Clausius and Mossotti's relation. A single permittivity is a mean over directions, and the single index and the reflectance follow from the mean electronic permittivity. The principal indices are listed lowest first, and the birefringence is their spread.", "Tensors have x along a and y in the plane of a and b, and a Born tensor is that of the atom at its site's listed position, with a row for each direction of the field. An element's sites are numbered in the structure's order.", "The listed frequencies are harmonic, at Γ and transverse, with each degenerate set given once, and a negative one is imaginary. Stability away from Γ wasn't calculated.", "The remaining notes are on the crystal's structure and ground state.", "In our tests on five chlorides and bromides, the gap in r²SCAN with a U was up to 1.5 eV too narrow. We have tested no fluoride, whose gap may be several eV too narrow.", "r²SCAN+U can choose the wrong magnetic order, or give one to a crystal that really has none.", "With a U, an order of the d orbitals can distort a crystal far more than it really does."], "caution": "Some of these results are doubtful; see the notes after them.", "values": {"static_permittivity": null, "electronic_permittivity": 2.75, "ionic_permittivity": null, "refractive_index": 1.66, "principal_refractive_indices": [1.629, 1.635, 1.708], "birefringence": 0.079, "reflectance_below_the_gap": 0.061, "electronic_polarisability_Å3_per_formula_unit": 8.54, "static_permittivity_tensor": null, "electronic_permittivity_tensor": [[2.79, 0, 0.13], [0, 2.67, 0], [0.13, 0, 2.78]], "born_charges_e": [{"site": "Sr", "mean": 2.78, "tensor": [[2.84, 0, 0.12], [0, 2.68, 0], [0.13, 0, 2.82]]}, {"site": "Co", "mean": 3.05, "tensor": [[3.0, 0, 0.21], [0, 2.93, 0], [0.2, 0, 3.2]]}, {"site": "F1", "mean": -0.98, "tensor": [[-1.78, 0, 0.26], [0, -0.45, 0], [0.2, 0, -0.72]]}, {"site": "F2", "mean": -0.96, "tensor": [[-0.57, 0.11, -0.21], [0.09, -1.18, 0.61], [-0.18, 0.65, -1.15]]}], "infrared_active_frequencies_cm-1": [97, 103, 152, 265, 265, 291, 316, 328, 377, 606, 629, 633], "permittivity_that_each_adds": null, "other_optical_frequencies_cm-1": [-41, 144, 152, 312, 315, 322, 496, 499, 611], "highest_polar_longitudinal_frequency_cm-1": 706}, "structure": {"cell": {"a": 6.077, "b": 7.145, "c": 4.614, "beta": 104.02}, "sites": [["Sr", "2a", 0, 0, 0], ["Co", "2d", 0, 0.5, 0.5], ["F", "4i", 0.2224, 0, 0.5705], ["F", "8j", 0.1037, 0.3272, 0.7767]], "relaxed_in": "r²SCAN+U (U = 2.3 eV on Co)", "starting_structure": "a calculated one, made by putting other elements into a structure from the Materials Project or the Crystallography Open Database and relaxing it with the learned potential PET-OMat"}, "ground_state": {"method": "r²SCAN+U", "program": "our DFT code", "energy_above_hull_meV_per_atom": 0, "magnetic_order": "antiferromagnetic"}, "repeats": [{"of": "the dielectric response", "report": ["Where the record gives no value, any figure that this repeat has for it isn't a value either.", "The electronic permittivity wasn't repeated. ", "VASP calculated the Born charges from Berry phases, and the vibrations at Γ from displacements, in r²SCAN+U, for the crystal as our DFT code relaxed it, in its magnetic order and averaged over that order's domains.", "Born charges in e, as means over directions: Sr +2.77, Co +3.04, F1 −0.98 (principal values −1.81, −0.68 and −0.46), F2 −0.96 (principal values −1.81, −0.61 and −0.47).", "Optical vibrations at Γ, without the longitudinal shift, run from 50i to 634 cm⁻¹, and number 21. The lowest one's kinetic energy is 100% F, and the highest one's 56% F and 44% Co.", "A vibration at Γ is imaginary, at 50i cm⁻¹, so in r²SCAN+U the crystal would distort, unless zero-point motion or heat holds it. The ions' response is given only at a minimum.", "VASP gives no static permittivity."]}], "notes_on_the_results": {"notes": ["The static permittivity is too unsure to count as a result. A vibration at Γ is imaginary, at 41i cm⁻¹, so in r²SCAN+U the crystal would distort, unless zero-point motion or heat holds it. The ions' response holds only at a minimum. Moving the atoms along the vibration at 41i cm⁻¹ would lower the space group to P-1. As calculated, the static permittivity would be 10.3 along b, and from 7.79 to 9.58 in the plane of a and c, with a mean of 9.24.", "The lowest optical vibration's kinetic energy is 100% F, and the highest one's 55% F and 45% Co.", "By site, the lowest vibration's kinetic energy is 67% F2 and 33% F1.", "The structure's symmetry forbids piezoelectricity.", "For comparison, the crystal was relaxed again and calculated wholly in PBEsol, with a U of 3.32 eV on Co. Its volume there is 0.9% smaller, and its space group is P-1. Its gap on the k-mesh is then 1.39 eV. That gives a mean electronic permittivity of 3.22 and a static one of 12.0, with the lowest vibration at 45 cm⁻¹. That relaxation, and any run in PBEsol with phonons or Berry phases, count in this record's times, but not in its values.", "The remaining notes are on the crystal's structure and ground state.", "The crystal's structure is within 0.1 Å of space group R-3m.", "The crystal's relaxation began in space group R-3m with 8 atoms in the primitive cell, and didn't keep that symmetry."]}, "run_times": {"this_property": ["Our DFT code, r²SCAN+U finite-difference Γ-point phonons with their ground state (16 atoms, 80 k-points, spin-polarised): 5.8 min on 16 vCPUs (AMD EPYC).", "Our DFT code, r²SCAN+U single point with Berry-phase polarisation, 25 runs (16 atoms, 120 k-points, spin-polarised): 11 to 34 s each on 16 vCPUs (AMD EPYC), summing to 11 min.", "Our DFT code, HSE06 single point (16 atoms, 24 k-points, spin-polarised): 5.8 min on 16 vCPUs (AMD EPYC).", "Our DFT code, HSE06 DFPT permittivity and Born charges with their ground state (16 atoms, 24 k-points, further k-points of its own for the field's response, spin-polarised): 8.9 min on 16 vCPUs (AMD EPYC).", "Our DFT code, PBEsol+U single point, 4 runs (16 atoms, spin-polarised): from 9 s (32 k-points, light settings) to 15 s (48 k-points) on 4 vCPUs (AMD EPYC), summing to 47 s.", "Our DFT code, PBEsol+U single point (16 atoms, 210 k-points, spin-polarised): 14 s on 16 vCPUs (AMD EPYC).", "Our DFT code, PBEsol+U search for the lowest filling of the orbitals, 2 runs (16 atoms, 12 k-points, spin-polarised, light settings): 10 to 59 s each on 4 vCPUs (AMD EPYC).", "Our DFT code, PBEsol+U relaxation (16 atoms, 48 k-points, spin-polarised, 12 steps): 25 s on 16 vCPUs (AMD EPYC).", "Our DFT code, PBEsol+U single point with band energies, 3 runs (16 atoms, 210 k-points, spin-polarised): from 13 s (bands at 15 k-points) to 19 s (bands at 178 k-points) on 16 vCPUs (AMD EPYC), summing to 49 s.", "Our DFT code, PBEsol+U DFPT Γ-point phonons, permittivity and Born charges with their ground state (16 atoms, 140 k-points, 192-point k-mesh for the field's response in a reduced basis, spin-polarised): 43 min on 16 vCPUs (AMD EPYC).", "Together these used 20 vCPU-hours."]}}